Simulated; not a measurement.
{"reaction": "LaCl2(OEt) → LaCl2 + OEt", "what": "Loss of OEt from dichloro(ethoxo)lanthanum as a radical, in the gas", "ligands": {"OEt": "ethoxo"}, "about": "Each species is calculated as one uncharged molecule in vacuum, in its lowest form found, whatever its form in a real solid, liquid or vapour. Molecules are chosen to fill series, and some have never been made.", "series": ["Loss of OEt from MCl2(OEt) as a radical, in the gas", "Loss of X from LaCl2X as a radical, in the gas", "Loss of OEt from La(OEt)Z2 as a radical, in the gas"], "method": {"program": "The DFT code, in Gaussian basis sets, with all electrons and scalar relativity (X2C).", "structures": "Shapes, conformers and spins were searched with the learned potential OrbMol-v2. The lowest few of each spin were then relaxed in PBE0-D3(BJ), which also gave the harmonic vibrations. That used x2c-TZVPPall on C and H, and the energies' basis on other atoms.", "energies": "Single points on those structures, each with a search for lower electronic states, in x2c-TZVPPall (quadruple zeta from K on) with added diffuse functions, and with no counterpoise correction. Open shells are unrestricted, and so is a singlet where that lowers it. Each species has the spin that is lowest in ωB97M-V, which is the main method. ωB97M(2) is a double hybrid. Its second-order term can fail badly for a partly filled d shell, above all in the first row.", "CCSD(T)": "On restricted Hartree–Fock orbitals, in x2c-TZVPPall, plus MP2's change on going to x2c-QZVPPall with added diffuse functions. Hf to Hg instead have cc-pwCVTZ-PP and cc-pwCVQZ-PP, with core potentials. The valence is correlated, with any shells just under it, and the rest is frozen. It isn't extrapolated to a complete basis.", "thermal_terms": "An ideal gas at 1 bar, of rigid rotors with PBE0-D3(BJ)'s unscaled harmonic vibrations. The entropy of modes under about 100 cm⁻¹ is damped by Grimme's formula. Only one conformer counts, so entropies and free energies of floppy molecules are rough. All the methods share these terms, and the spin–orbit shift.", "charges_and_bond_orders": "Intrinsic charges and spin populations come from the DFT code's own form of intrinsic atomic orbitals, and bond orders are Wiberg–Mayer indices in similar orbitals.", "spin_orbit_coupling": "Its shift is that of self-consistent two-component PBE0, in a triple-zeta basis with spin–orbit core potentials on heavy atoms. A light degenerate radical has its first-order lowering instead, and a free F, Cl or Br atom has its hydride's shift plus that lowering (an atom's from the DFT code's built-in PBE atom)."}, "check_against_measurements": "This reaction counts as unchecked, as the check had too few cases like it. On 30 measured transition metals' bond enthalpies (nearly all to F, Cl or methyl, and none of them to Zr or Hf), ωB97M-V is off by a mean of 18 kJ/mol (4.8%), and passes the marks that were set beforehand.", "check_of_the_search": "Of 139 random reactions that were searched again, with 2.5 times the effort and other random starts, 0 of 263 species and 2 of 32 saddles came out over 4 kJ/mol lower. The largest fall in a barrier was 41 kJ/mol (13%). The reaction enthalpies moved by a mean of 0.1 kJ/mol (0.04%). That leaves out 1 whose repeat hadn't ended.", "products_less_reactants": {"enthalpy_at_298_K_kJ_per_mol": {"ωB97M-V": 492.8, "PBE0-D3(BJ)": 469.1, "r²SCAN-D4": 466.8, "ωB97M(2)": 489.4, "CCSD(T)": 490.8}, "agreement": "The 5 values agree on its sign. They span 26 kJ/mol, or 5% of ωB97M-V's.", "its_parts_kJ_per_mol": {"ωB97M-V electronic energy": 506.1, "spin–orbit shift": 0.0, "PBE0-D3(BJ) zero-point energy": -13.4, "heating to 298 K": 0.1}, "PBE0-D3(BJ)_entropy_at_298_K_J_per_mol_K": 166, "ωB97M-V_Gibbs_energy_at_1_bar_kJ_per_mol": {"298 K": 443, "500 K": 407, "700 K": 370}, "D3(BJ)_dispersion's_part_of_PBE0's_value_kJ_per_mol": 5.5}, "the_broken_bond_in_PBE0-D3(BJ)": {"ligand": "OEt", "distances_Å": {"La–O": 2.073}, "bond_order": 1.17, "relaxed_force_constant_N_per_m": 282, "ligand's_intrinsic_charge_e": -0.3, "ligand's_Bader_charge_e": -0.65, "electronic_energy_to_part_the_unrelaxed_fragments_kJ_per_mol": 492, "their_relaxation_afterwards_kJ_per_mol": {"the rest": -5, "the ligand": -6}}, "ceilings_on_the_rate": {"method": "A rough ceiling, as no path was searched: the equilibrium constant, times the rate at which the two products would rejoin if every collision of hard spheres 5 Å across did so, and at most kT/h. A barrier to rejoining, a change of spin or the need to line up makes the real rate lower, perhaps by powers of ten. It's the forward rate alone, in the high-pressure limit, so a small molecule at a reactor's pressure can be far slower, and a surface far faster. The rates aren't checked against measurements, and an error of 10 kJ/mol changes one 8-fold at 300 °C. The methods share their entropies, whose error can be tenfold too, and isn't in the spread.", "200 °C": {"log10_of_the_rate_per_s": {"ωB97M-V": -35.6, "PBE0-D3(BJ)": -33.0, "r²SCAN-D4": -32.8, "ωB97M(2)": -35.3, "CCSD(T)": -35.4}, "spread_across_methods_in_powers_of_ten": 2.9, "in_ωB97M-V": {"set_by": "the products' parting", "ΔH_kJ_per_mol": 491, "log10_of_the_prefactor_of_exp(−ΔH/RT)_per_s": 18.6}}, "300 °C": {"log10_of_the_rate_per_s": {"ωB97M-V": -26.1, "PBE0-D3(BJ)": -23.9, "r²SCAN-D4": -23.7, "ωB97M(2)": -25.8, "CCSD(T)": -25.9}, "spread_across_methods_in_powers_of_ten": 2.4, "in_ωB97M-V": {"set_by": "the products' parting", "ΔH_kJ_per_mol": 490, "log10_of_the_prefactor_of_exp(−ΔH/RT)_per_s": 18.6}}, "400 °C": {"log10_of_the_rate_per_s": {"ωB97M-V": -19.4, "PBE0-D3(BJ)": -17.5, "r²SCAN-D4": -17.3, "ωB97M(2)": -19.1, "CCSD(T)": -19.2}, "spread_across_methods_in_powers_of_ten": 2.0, "in_ωB97M-V": {"set_by": "the products' parting", "ΔH_kJ_per_mol": 489, "log10_of_the_prefactor_of_exp(−ΔH/RT)_per_s": 18.6}}}, "species": [{"species": "LaCl2(OEt)", "name": "dichloro(ethoxo)lanthanum", "formula": "C2H5Cl2LaO", "spin": "singlet", "starts_relaxed": {"by the learned potential": 32, "by DFT, until clearly higher": 3}, "in_PBE0-D3(BJ)": {"bonds_to_the_centre": [{"ligand": "Cl", "count": 2, "distances_Å": {"La–Cl": 2.613}, "bond_order": 0.92, "relaxed_force_constant_N_per_m": 143, "ligand's_intrinsic_charge_e": -0.46}, {"ligand": "OEt", "count": 1, "distances_Å": {"La–O": 2.073}, "bond_order": 1.17, "relaxed_force_constant_N_per_m": 282, "ligand's_intrinsic_charge_e": -0.3}], "angles_degrees": {"Cl–La–Cl": [121], "Cl–La–O": [114]}, "centre's_charge_e": {"intrinsic": 1.22, "Bader": 2.12}, "dipole_moment_D": 4.69, "highest_filled_level_eV": -8.09, "orbital_gap_eV": 6.11, "zero_point_energy_kJ_per_mol": 186.8, "entropy_at_298_K_J_per_mol_K": 430, "strongest_harmonic_infrared_bands_[cm⁻¹,km/mol]": [[310, 153], [369, 66], [493, 66], [1158, 442], [3015, 83]], "atoms_Å": "La 0.000 0.000 0.000; Cl 0.483 -1.126 -2.308; Cl -1.959 1.711 0.259; C 3.552 2.044 0.771; C 2.896 0.988 1.633; O 1.711 0.515 1.051; H 3.800 1.638 -0.211; H 2.885 2.898 0.635; H 4.473 2.401 1.236; H 3.582 0.146 1.782; H 2.668 1.400 2.623"}}, {"species": "LaCl2", "name": "lanthanum dichloride", "formula": "Cl2La", "spin": "doublet", "⟨S²⟩_in_ωB97M-V": 0.751, "starts_relaxed": {"by the learned potential": 8, "by DFT, until clearly higher": 3}, "in_PBE0-D3(BJ)": {"bonds_to_the_centre": [{"ligand": "Cl", "count": 2, "distances_Å": {"La–Cl": 2.543}, "bond_order": 1.11, "relaxed_force_constant_N_per_m": 169, "ligand's_intrinsic_charge_e": -0.36}], "angles_degrees": {"Cl–La–Cl": [116]}, "centre's_charge_e": {"intrinsic": 0.72, "Bader": 1.41}, "centre's_intrinsic_spin_population": 1.02, "dipole_moment_D": 4.86, "highest_filled_level_eV": -4.35, "orbital_gap_eV": 2.19, "zero_point_energy_kJ_per_mol": 4.2, "entropy_at_298_K_J_per_mol_K": 317, "strongest_harmonic_infrared_bands_[cm⁻¹,km/mol]": [[323, 160]], "atoms_Å": "La 0.000 0.000 0.000; Cl -2.368 -0.686 0.623; Cl 1.252 -1.591 -1.539"}}, {"species": "OEt", "name": "ethoxyl radical", "formula": "C2H5O", "smiles": "CC[O]", "spin": "doublet", "⟨S²⟩_in_ωB97M-V": 0.754}], "run_times": ["search over shapes, conformers and spins, with the learned potential OrbMol-v2, 3 runs (3 to 11 atoms): 11 to 46 s each on 4 vCPUs (AMD EPYC).", "PBE0-D3(BJ) relaxations and vibrations, in the DFT code (11 atoms): 430 s on 8 vCPUs (AMD EPYC).", "single points in four functionals, with PBE0's charges and bond orders, in the DFT code (11 atoms): 110 s on 8 vCPUs (AMD EPYC).", "PBE0-D3(BJ) relaxations and vibrations, in the DFT code, 2 runs (3 to 8 atoms): 45 to 355 s each on 4 vCPUs (AMD EPYC).", "single points in four functionals, with PBE0's charges and bond orders, in the DFT code, 2 runs (3 to 8 atoms): 31 to 116 s each on 4 vCPUs (AMD EPYC).", "PBE0 single points without and with spin–orbit coupling, in the DFT code, 3 runs (3 to 11 atoms): 16 to 23 s each on 4 vCPUs (AMD EPYC).", "CCSD(T) in a triple-zeta basis, and MP2 in a quadruple-zeta one, in the DFT code (11 atoms): 123 s on 16 vCPUs (AMD EPYC).", "CCSD(T) in a triple-zeta basis, and MP2 in a quadruple-zeta one, in the DFT code, 2 runs (3 to 8 atoms): 27 to 99 s each on 8 vCPUs (AMD EPYC).", "PBE0-D3(BJ) single points of the two unrelaxed fragments, in the DFT code (3 atoms): 24 s on 4 vCPUs (AMD EPYC)."]}